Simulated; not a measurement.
{"formula": "KCrO3Cl", "space_group": "P2_1/c", "property": "Seebeck coefficient against doping and temperature", "of": {"carriers": "holes"}, "method": {"name": "Boltzmann equation at a constant relaxation time, on HSE06's bands with spin–orbit coupling", "program": "The DFT code and BoltzTraP2 26.3.1", "known_error": "In our only tests with gaps over 1 eV in r²SCAN, on three oxides and TiCoSb, whose gaps reach 2.2 eV, it fell short of all 14 measured coefficients, typically by a third. Our tests had bands that were fitted to HSE06's levels at fewer k-points. Our checks add no k-points between the lines that a note describes, so a value can occasionally be off by several times what they show, above all where many bands cross near an edge, as in a supercell."}, "notes": ["Each mass is that of one parabolic band with as many holes and the same conductivity or Seebeck coefficient.", "The values without an axis are for grains of all orientations side by side. In so low a symmetry the axes are the conductivity's principal ones, which are found anew at each doping and temperature.", "While one sign of carrier conducts, the coefficient depends on how the relaxation time changes with energy, and not on its length. The second set of values has scattering in proportion to the density of states, which in doped crystals missed measurements by more, nearly always falling short, and sometimes had the wrong sign.", "Doping only moves the Fermi level in the static crystal's bands, which is crude at 10²¹ per cm³. Phonon drag and polarons are left out, and whether the crystal can be so doped or so heated isn't calculated.", "The remaining notes are on the crystal's structure and ground state.", "In a chromate or an alkali metal's vanadate, the gap in r²SCAN can be too wide, as four were by 15 to 23% in our tests."], "caution": "Some of these results are doubtful; see the notes after them.", "structure": {"cell": {"a": 8.099, "b": 7.273, "c": 7.732, "beta": 93.12}, "sites": [["K", "4e", 0.1737, 0.1433, 0.141], ["Cr", "4e", 0.2214, 0.623, 0.1368], ["Cl", "4e", 0.4485, 0.7193, 0.6533], ["O", "4e", 0.0709, 0.7336, 0.619], ["O", "4e", 0.2089, 0.5026, 0.3087], ["O", "4e", 0.2213, 0.0105, 0.4726]], "relaxed_in": "r²SCAN", "starting_structure": "a measured one from the Crystallography Open Database"}, "values": {"net_doping_per_cm3": [1e+18, 1e+19, 1e+20, 1e+21], "seebeck_coefficient_microvolt_per_K": {"300 K": [826, 628, 429, 228], "600 K": [856, 657, 459, 258], "900 K": [878, 680, 481, 282]}, "seebeck_coefficient_with_scattering_by_density_of_states_microvolt_per_K": {"300 K": [828, 629, 430, 231], "600 K": [861, 662, 464, 263], "900 K": [884, 686, 488, 288]}, "seebeck_coefficient_by_axis_microvolt_per_K": {"best conducting": {"300 K": [816, 618, 419, 218], "600 K": [845, 646, 448, 247], "900 K": [863, 664, 466, 265]}, "second": {"300 K": [860, 662, 463, 261], "600 K": [878, 680, 481, 280], "900 K": [null, null, null, null]}, "third": {"300 K": [833, 635, 436, 234], "600 K": [874, 675, 477, 277], "900 K": [907, 708, 510, 312]}}, "conductivity_over_relaxation_time_1e18_per_ohm_m_s": {"300 K": [0.0018, 0.018, 0.18, 1.8], "600 K": [0.0013, 0.013, 0.13, 1.2], "900 K": [0.00098, 0.0098, 0.098, 0.95]}, "conductivity_over_relaxation_time_by_axis_1e18_per_ohm_m_s": {"best conducting": {"300 K": [0.0039, 0.039, 0.38, 3.7], "600 K": [0.0026, 0.026, 0.25, 2.4], "900 K": [0.0018, 0.018, 0.18, 1.7]}, "second": {"300 K": [0.00094, 0.0094, 0.094, 0.96], "600 K": [0.00084, 0.0084, 0.084, 0.83], "900 K": [null, null, null, null]}, "third": {"300 K": [0.00063, 0.0063, 0.063, 0.62], "600 K": [0.00049, 0.0049, 0.049, 0.48], "900 K": [0.00042, 0.0042, 0.042, 0.41]}}, "fermi_level_below_the_valence_band_top_eV": {"300 K": [-0.2, -0.14, -0.08, -0.02], "600 K": [-0.44, -0.32, -0.2, -0.08], "900 K": [-0.69, -0.51, -0.33, -0.15]}, "conductivity_mass_in_electron_masses": {"300 K": [16, 16, 16, 16], "600 K": [22, 22, 22, 23], "900 K": [29, 29, 29, 30]}, "seebeck_mass_in_electron_masses": {"300 K": [13, 13, 13, 12], "600 K": [8.3, 8.3, 8.2, 7.8], "900 K": [6.6, 6.5, 6.5, 6.3]}, "highest_power_factor_over_relaxation_time_1e10_W_per_m_K2_s": {"300 K": 9.1, "600 K": 8.3, "900 K": 7.5}, "doping_at_that_power_factor_per_cm3": {"300 K": 1e+21, "600 K": 1e+21, "900 K": 1e+21}, "seebeck_coefficient_at_that_power_factor_microvolt_per_K": {"300 K": 228, "600 K": 258, "900 K": 282}, "gap_of_these_bands_eV": 4.35}, "ground_state": {"method": "r²SCAN", "program": "dft", "energy_above_hull_meV_per_atom": 9, "magnetic_order": "none"}, "notes_on_the_results": {"notes": ["The holes are so heavy that they may hop rather than move in bands, which the calculation assumes.", "HSE06's levels were calculated at every k-point. A rough fit to them, from r²SCAN's bands, served only to choose the first of those k-points.", "The bands have a gap of 4.35 eV, against a gap of 3.10 eV in r²SCAN with spin–orbit coupling.", "Within 0.3 eV of their top, the valence bands have maxima at the zone-boundary point k = (0.5, 0, 0) (one valley), at the zone-boundary point k = (0.5, 0.5, 0) (one valley), at a point near k = (0, 0.29, 0) (2 valleys, 0.04 eV lower), at the zone-boundary point k = (0, 0.5, 0) (one valley, 0.06 eV lower) and further off at other points. Here k is in the reciprocal axes of the conventional cell. Valleys with a barrier of under 15 meV between them count as one. Where two bands cross, the interpolation can make the crossing look like a valley.", "The sums count the calculated bands' states within 1.2 eV of the band edges, with BoltzTraP2's limit on the Fermi function's argument (fd._FD_XMAX) set to 60. For the second set, our script finds the mean squared velocity at each energy in bins of 0.005 meV, on up to eight randomly shifted k-meshes.", "BoltzTraP2 interpolated the bands from 124 k-points that symmetry leaves distinct, and misses further points near the edges by about 2 meV. The crystal's lattice planes lie up to 8.1 Å apart, so each k-point near a band edge was put on a line of 12 across the zone, at right angles to those planes. As a check, the sums were repeated with lines of half as many, and with a Fourier series that is smoother from one line to the next, each time with other random shifts. That changes the given tables of Seebeck coefficients and conductivities by 5% or less, with a coefficient's size taken as at least 86 μV/K and at most 500. Any that it changes by over 5%, or doesn't give, is null, as is an axis's coefficient wherever its conductivity is. So is any mass or power factor that rests on one, or itself changes by over 10%, or whose best doping isn't settled.", "The highest power factor is sought among the dopings of 10¹⁷ to 10²¹ per cm³ that give the coefficient the carriers' own sign, and leave the Fermi level within 0.5 eV of the gap. At 300, 600 and 900 K it is still rising at one of those limits."]}, "run_times": {"this_property": ["r²SCAN+SOC single point with band energies, 4 runs (24 atoms, 24 k-points): from 14 s (bands at 5 k-points) to 40 s (bands at 36 k-points) on 16 vCPUs (AMD EPYC), summing to 99 s.", "Gaussian-process model of a hybrid's correction to the bands, 4 runs: 1 to 2 s each on 4 vCPUs (AMD EPYC), summing to 7 s.", "HSE06+SOC single point with band energies, 4 runs (24 atoms, 8 k-points, light settings): from 37 s (bands at 1 k-point) to 3.5 min (bands at 9 k-points) on 32 vCPUs, summing to 7.8 min.", "HSE06+SOC single point with band energies, 3 runs (24 atoms, 8 k-points, light settings): from 21 min (bands at 64 k-points) to 30 min (bands at 46 k-points) on 32 vCPUs (Intel Xeon), summing to 73 min.", "BoltzTraP2, band interpolation and Boltzmann transport, 3 runs (24 atoms): from 47 s (28 bands, 64 irreducible k-points) to 55 s (29 bands, 124 irreducible k-points) on 4 vCPUs (Intel Xeon), summing to 2.5 min.", "BoltzTraP2, band interpolation and search for valleys (24 atoms, 29 bands, 32 irreducible k-points): 4 s on 4 vCPUs (Intel Xeon).", "Together these used 44 vCPU-hours."]}}